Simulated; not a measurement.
{"formula": "Ag7Al2", "space_group": "P-3m1", "property": "optical response and colour of a metal", "method": {"name": "r²SCAN", "program": "dft", "known_error": "In our tests on 21 metals, its reflectance near 633 nm missed the measured one by 4 percentage points in the median, but by 19 to 28 in copper, TiN and AuAl₂, and in an earlier test by 38 in VN."}, "notes": ["The spectrum is that of independent particles, without local fields or spin–orbit coupling. The free electrons' damping isn't calculated, but taken as 0.1 eV. The transitions between bands are smeared by 0.1 eV, and their lifetimes, which would smooth peaks and dips, are left out.", "A reflectance is a flat surface's at normal incidence, and the colour is that of its mirror reflection in daylight. They and ε are means over polarisations. The film is free-standing and has that mean ε, and the sunlight is AM1.5G. The sphere is far smaller than the wavelength, and a value for a range is a mean over photon energy. The dip is the lowest clear local minimum from 390 to 750 nm, and its place is only rough.", "r²SCAN puts the filled d bands of Ag too high, so any transitions from them begin too low, in a true metal by some tenths of an eV.", "The lowest plasmon is taken as the first energy at which ε₁ rises through zero with an ε₂ under 2, or under 5 if that zero is sharp."], "structure": {"cell": {"a": 4.556, "c": 8.397}, "sites": [["Ag", "1a", 0, 0, 0], ["Ag", "2c", 0, 0, 0.3283], ["Ag", "2d", "1/3", "2/3", 0.1166], ["Ag", "2d", "1/3", "2/3", 0.4542], ["Al", "2d", "1/3", "2/3", 0.7806]], "relaxed_in": "r²SCAN", "starting_structure": "a calculated one from the Alexandria database"}, "values": {"unscreened_plasma_energy_of_free_electrons_eV": 8.54, "least_unscreened_plasma_energy_over_polarisations_eV": 8.16, "polarisation_of_plasmon_and_onset": "none, as they are those of the mean ε", "lowest_plasmon_eV": null, "interband_onset_eV": null, "reflectance_percent": {"450 nm": 43, "550 nm": 82, "633 nm": 94, "650 nm": 94}, "permittivity_at_633_nm": {"ε1": -14, "ε2": 1.7}, "dip_in_reflectance": {"wavelength_nm": 500, "reflectance_percent": 36}, "interband_ε2": {"0.5 eV": 27, "0.75 eV": 18, "1 eV": 5.7, "1.25 eV": 2.8, "1.5 eV": 1.6, "2 eV": 0.72, "3 eV": 9.4, "5 eV": 3.5}, "plasmonic_quality_−ε1/ε2_at_633_nm": 8.0, "colour_CIELAB": {"L*": 90, "a*": 11, "b*": 32, "C*": 33}, "sunlight_absorbed_by_an_opaque_piece_percent": 17, "daylight_through_a_10_nm_film_percent": 66, "width_of_hyperbolic_range_eV": 0.0, "absorption_of_a_small_sphere_in_water_um2_per_um3": {"400 to 700 nm": 31, "700 to 1350 nm": 0.66}, "mean_interband_ε2_from_800_to_2500_nm": 9.6}, "ground_state": {"method": "r²SCAN", "program": "dft", "energy_above_hull_meV_per_atom": 52, "magnetic_order": "none"}, "notes_on_the_results": {"notes": ["The free electrons' plasma energy is 8.54 eV (8.7 across c and 8.2 along c). The mean ε₁ first rises through zero at 6.62 eV, but with an ε₂ of 2.6 that is too damped to count as a plasmon. With such a loss a zero counts only if its width is under a fifth of its energy, and this one's width is more than that energy. The mean ε has no plasmon up to 22 eV.", "Up to 8 eV, the mean ε₂ of the transitions between bands has a local peak of 9.4 at 3.0 eV. It is already over 1 at 0.3 eV, the lowest energy that is looked at, so no onset is given. But it falls under 1 higher up. Counting only energies below 5 eV, it stays there longest from 1.76 eV, and that stretch ends at 2.24 eV.", "Between 0.5 and 5 eV, a small sphere of it in water absorbs with its most prominent peak at 2.32 eV, where its cross-section for each volume is 104 μm² per μm³ and ε is −4.0 + 2.2i for the polarisation that absorbs most. By 5 eV that cross-section has risen further, to 131. The sphere's plasmon needs ε₁ near −3.5 and a small ε₂.", "From 6.58 eV to 6.89 eV, ε₁ is negative for one polarisation and positive for another. But to count as hyperbolic it has to be larger in size than ε₂ in both, and no such range is 0.05 eV wide. Within that stretch it comes nearest at 6.83 eV, where ε is −0.05 + 2.8i across c and 0.05 + 2.8i along c."]}, "run_times": {"this_property": ["r²SCAN single point with independent-particle optics (9 atoms, 450 k-points, 118 bands, k·p interpolation between the k-points): 81 s on 4 vCPUs (AMD EPYC)."]}}